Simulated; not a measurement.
{"formula": "La2Ag3Au4", "space_group": "Fmmm", "property": "optical response and colour of a metal", "method": {"name": "r²SCAN", "program": "dft", "known_error": "In our tests on 21 metals, its reflectance near 633 nm missed the measured one by 4 percentage points in the median, but by 19 to 28 in copper, TiN and AuAl₂, and in an earlier test by 38 in VN."}, "notes": ["The spectrum is that of independent particles, without local fields or spin–orbit coupling. The free electrons' damping isn't calculated, but taken as 0.1 eV. The transitions between bands are smeared by 0.1 eV, and their lifetimes, which would smooth peaks and dips, are left out.", "A reflectance is a flat surface's at normal incidence, and the colour is that of its mirror reflection in daylight. They and ε are means over polarisations. The film is free-standing and has that mean ε, and the sunlight is AM1.5G. The sphere is far smaller than the wavelength, and a value for a range is a mean over photon energy.", "r²SCAN puts the filled d bands of Ag and Au too high, so any transitions from them begin too low, in a true metal by some tenths of an eV. r²SCAN misplaces the f levels of La, so the transitions from or to them are unreliable.", "The lowest plasmon is taken as the first energy at which ε₁ rises through zero with an ε₂ under 2, or under 5 if that zero is sharp. The strongest peak of energy loss can lie far higher. Over 8 eV ε₁ often grazes zero, so the plasmon can be many eV wide, and another zero could have counted. Its energy hasn't been tested against measurement."], "values": {"unscreened_plasma_energy_of_free_electrons_eV": 3.92, "least_unscreened_plasma_energy_over_polarisations_eV": 3.73, "polarisation_of_plasmon_and_onset": "none, as they are those of the mean ε", "lowest_plasmon_eV": 9.87, "interband_onset_eV": null, "reflectance_percent": {"450 nm": 46, "550 nm": 53, "633 nm": 58, "650 nm": 59}, "permittivity_at_633_nm": {"ε1": -6.8, "ε2": 13}, "interband_ε2": {"0.5 eV": 87, "0.75 eV": 45, "1 eV": 31, "1.25 eV": 25, "1.5 eV": 19, "2 eV": 13, "3 eV": 8.4, "5 eV": 6.7}, "plasmonic_quality_−ε1/ε2_at_633_nm": 0.5, "colour_CIELAB": {"L*": 78, "a*": 2, "b*": 8, "C*": 8}, "sunlight_absorbed_by_an_opaque_piece_percent": 40, "daylight_through_a_10_nm_film_percent": 37, "width_of_hyperbolic_range_eV": 0.0, "absorption_of_a_small_sphere_in_water_um2_per_um3": {"400 to 700 nm": 23, "700 to 1350 nm": 6.4}, "mean_interband_ε2_from_800_to_2500_nm": 37}, "structure": {"cell": {"a": 5.552, "b": 9.489, "c": 14.762}, "sites": [["La", "8i", 0, 0, 0.3543], ["Ag", "4a", 0, 0, 0], ["Ag", "8e", 0.25, 0.25, 0], ["Au", "16m", 0, 0.1633, 0.1694]], "relaxed_in": "r²SCAN", "starting_structure": "a calculated one from the Alexandria database"}, "ground_state": {"method": "r²SCAN", "program": "dft", "energy_above_hull_meV_per_atom": 56, "magnetic_order": "none"}, "notes_on_the_results": {"notes": ["The free electrons' plasma energy is 3.92 eV (3.7 along a, 4.0 along b and 4.0 along c). The mean ε₁ first rises through zero at 3.12 eV, but with an ε₂ of 8.1 that is too damped to count as a plasmon. The lowest zero that is sharp, or has little loss, is the plasmon at 9.87 eV.", "The mean ε₂ of the transitions between bands is already over 1 at 0.3 eV, the lowest energy that is looked at, so no onset is given. A clear window, in which it stays under 1 just above the plasmon, is looked for only where the plasmon lies under 5 eV.", "At 633 nm, by axis, ε is −2.8 + 12i along a, −1.8 + 13i along b and −16 + 15i along c. Depending on the polarisation, it reflects 51% along a, 50% along b and 74% along c, a contrast of 24 points.", "The absorption of a small sphere of it in water has no strong, clear peak between 0.5 and 5 eV, but rises to 59 μm² per μm³ by 5 eV. The sphere's plasmon needs ε₁ near −3.5 and a small ε₂.", "From 2.31 eV to 4.64 eV, ε₁ is negative for one polarisation and positive for another, and that is the widest of several such stretches. But to count as hyperbolic it has to be larger in size than ε₂ in both, and no such range is 0.05 eV wide. Within that stretch it comes nearest at 3.42 eV, where ε is 0.75 + 9.4i along a, 2.8 + 11i along b and −1.9 + 7.2i along c."]}, "run_times": {"this_property": ["r²SCAN single point with independent-particle optics (9 atoms, 300 k-points, 150-point k-mesh for the optics, 159 bands, k·p interpolation between the k-points): 2.3 min on 4 vCPUs (AMD EPYC)."]}}